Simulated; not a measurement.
{"film": "amorphous Ga–Zn oxide (Ga:Zn = 1:5)", "defect": "an oxygen vacancy", "method": "Plane-wave PAW DFT in VASP 6.6.1, with the potentials In_d, Ga_d_GW, Zn, O and H, at 450 eV, in a periodic amorphous cell of about 72 metal atoms, made self-consistent at the one k-point (¼, ¼, ¼). Each run begins with a rough one in PBEsol, which in a charged cell gives a BRMIX warning, as it starts from neutral atoms. Every run is a single point at a structure that r²SCAN relaxed in our DFT code, in a cell that a learned potential had quenched. A defect's structure is a minimum from a search about one site. It needn't be the lowest there, nor its charge the stable one. The cell has one defect for about 100 O, and a uniform background cancels any charge. Its O are matched to the perfect film's by the least movement, which also names any vacant site, and a distance from the defect is from the nearest of that site and its H. The O K edge is the absorption of X-rays by one O's 1s electron, in the dipole approximation, as the mean of three polarisations. The cell is made self-consistent, without spin, with a whole 1s electron or half of one taken from that O and from the cell, in the meta-GGA r²SCAN or LAK. With that density held, the empty levels are found at four special k-points. A line's energy is its level, plus the cost in total energy of the whole hole in the same functional, plus one constant for each method, which puts crystalline ZnO's highest peak at 537.6 eV, the median of seven published spectra, which span 1.1 eV. Lines are Gaussians, 1 eV wide at half height, and there are no vibrations or excitations of a second electron. Everything is for 528 to 548 eV. The edge is where the cross-section first reaches 0.25 Mb, the mean energy is weighted by it, and a peak is a maximum that stands out by 3% of the highest. An initial-state shift is the depth of r²SCAN's 1s level with no hole, less the mean in the perfect cell. For that, the levels of the half of the atoms that lie furthest from the defect are aligned with the perfect cell's. The O is the hydroxyl's, or at a vacancy the one within 4 Å whose level the vacancy changes most, up or down. It's compared with the O at the same site of the perfect film. A film's spectrum would be the mean over all its O. The initial-state shifts aren't corrected for the charged defect's periodic images or background. In, Ga and Zn count as bonded to O within 2.65, 2.35 and 2.5 Å, and to H within 2.45, 2.2 and 2.25, and H to O within 1.3.", "film's_making": "The film is modelled by 7 cubic, periodic and stoichiometric cells of 150 atoms, with no surface and no hydrogen of their own. A learned potential cooled each from a melt, at 30 K/ps from 1,900 to 700 K, at no pressure. Most compositions were cooled more slowly, but those like this one then tend to crystallise. 1 more of this film's cells was dropped for beginning to crystallise. r²SCAN relaxed the cells to zero pressure, though a cube keeps a shear stress of about 1 GPa, and aged them: it put a vacancy (neutral, and +2) or a proton at each O, or a hydride beside each metal atom, relaxed, undid that and relaxed again, and kept any form that was over 0.04 eV lower with no O–O or metal–metal bond. A wider search can still find lower ones. A sputtered or ALD film isn't made so, and its structure may differ.", "known_errors": "At three sites in r²SCAN with a whole hole, a 3×3×3 mesh in place of the four k-points changed the cross-section by 1% on average, and moved the edge and peaks by at most 0.1 eV, though a faint peak can come or go. No larger cell was tried, and no second code has repeated a spectrum.", "lab_check": "Six measured peaks of crystalline β-Ga₂O₃, In₂O₃ and Mg(OH)₂ were compared with our nearest ones. On the scale that we had fixed beforehand, from the highest peaks of ZnO and MgO, r²SCAN's with a whole hole were 1.0 eV off on average, or 30% of the peaks' spacing, which misses our bar of 15%. That matched different peaks of MgO, so after seeing the spectra we set the scale here on ZnO alone. On it the miss is 0.5 eV (15%) with a whole hole in either functional, which is no fresh test. Half a hole does as well on the oxides, but gives no separate first peak in the hydroxide. The heights weren't checked, and we found no measured spectrum of a film like these or of a defect.", "series": "O K edges: oxygen vacancies in amorphous Ga–Zn oxide (Ga:Zn = 1:5)", "cell": {"name": "cell 7, site 113", "atoms_with_no_defect": "Ga12 Zn60 O78", "side_Å": 12.29, "film's_density_g/cm³": 5.27}, "charge": "+2", "metals_about_the_vacant_site_in_the_perfect_film": "Zn5", "atoms_within_4_Å_of_the_defect_or_described_below,_by_their_numbers_in_this_cell,_xyz_in_Å": "the vacant site: 0.00 0.00 0.00; Zn 70: 0.96 1.00 -1.80; Zn 27: -2.10 0.76 -0.64; Zn 54: 0.73 -2.05 0.89; O 86: -0.53 2.06 -1.19; O 107: -0.35 -1.07 2.35; Zn 24: -0.79 0.92 2.35; O 105: -0.45 -2.53 -0.66; Zn 39: -0.50 -1.38 -2.28; O 79: 1.42 -0.92 -2.25; O 131: -2.42 1.43 0.98; O 116: -2.06 -0.15 -2.22; Zn 12: 0.28 3.08 0.29; O 113: 2.55 -1.43 1.17; Zn 49: 3.19 0.06 0.10; O 119: 0.50 2.37 2.12; O 126: 2.73 1.49 -1.16; Zn 52: -2.02 -2.01 2.20", "about_this_form": ["The perfect film here is a lower form of the cell, to which the search for this defect led.", "The film doesn't go back once this defect is undone, so its changes include a lasting rearrangement."], "O": "atom 116", "is": "the most changed O within 4 Å", "neighbours_(and_how_many_O_each_metal_has)": "Zn at 1.82 Å (3 O), Zn at 1.98 Å (4 O), Zn at 2.03 Å (4 O), Zn at 2.03 Å (4 O)", "from_the_defect_Å": 3.03, "in_the_perfect_film": "Zn at 1.96 Å (4 O), Zn at 1.97 Å (4 O), Zn at 1.97 Å (4 O), Zn at 2.00 Å (4 O)", "moved_from_there_Å": 0.12, "initial-state_shift_in_r²SCAN_eV": 0.75, "of_which_the_change_from_the_perfect_film_eV": 0.58, "absorption_in_the_perfect_film": {"cross-section_in_Mb_at_every_0.5_eV_from_528_eV": {"r²SCAN, whole hole": "0.00 0.00 0.00 0.00 0.00 0.00 0.01 0.06 0.21 0.52 0.83 0.94 0.96 0.92 0.83 0.75 0.74 0.78 0.91 0.98 0.79 0.61 0.54 0.51 0.51 0.54 0.55 0.48 0.41 0.42 0.43 0.43 0.39 0.36 0.36 0.33 0.30 0.34 0.38 0.38 0.40", "r²SCAN, half a hole": "0.00 0.00 0.00 0.00 0.00 0.02 0.05 0.12 0.28 0.50 0.70 0.83 0.93 0.99 0.92 0.88 0.85 0.86 1.05 1.15 0.98 0.80 0.68 0.66 0.69 0.74 0.69 0.58 0.54 0.55 0.55 0.50 0.46 0.45 0.41 0.37 0.39 0.42 0.40 0.42 0.46", "LAK, whole hole": "0.00 0.00 0.00 0.00 0.00 0.00 0.02 0.08 0.26 0.59 0.87 0.95 0.94 0.87 0.75 0.69 0.71 0.77 0.91 0.92 0.72 0.59 0.53 0.49 0.49 0.52 0.52 0.47 0.41 0.41 0.42 0.41 0.37 0.35 0.34 0.32 0.31 0.35 0.38 0.36 0.38"}, "peaks_in_eV_(and_Mb)": {"r²SCAN, whole hole": "533.9 (0.96), 537.4 (0.98), 540.8 (0.56)", "r²SCAN, half a hole": "534.4 (0.99), 537.4 (1.15), 540.5 (0.74)", "LAK, whole hole": "533.7 (0.95), 537.2 (0.95), 540.8 (0.53)"}, "edge_eV": {"r²SCAN, whole hole": 532.08, "r²SCAN, half a hole": 531.93, "LAK, whole hole": 531.98}, "mean_energy_eV": {"r²SCAN, whole hole": 538.59, "r²SCAN, half a hole": 538.83, "LAK, whole hole": 538.52}}, "absorption_with_the_defect": {"cross-section_in_Mb_at_every_0.5_eV_from_528_eV": {"r²SCAN, whole hole": "0.00 0.00 0.00 0.00 0.00 0.00 0.02 0.08 0.19 0.45 0.83 1.00 0.99 1.00 0.91 0.77 0.72 0.70 0.81 0.87 0.75 0.58 0.47 0.47 0.49 0.49 0.43 0.39 0.42 0.46 0.50 0.54 0.56 0.52 0.48 0.46 0.45 0.45 0.42 0.38 0.38", "r²SCAN, half a hole": "0.00 0.00 0.00 0.00 0.00 0.01 0.04 0.11 0.25 0.48 0.72 0.87 1.01 1.06 0.99 0.92 0.82 0.83 0.97 1.07 0.97 0.73 0.62 0.60 0.61 0.58 0.52 0.51 0.51 0.53 0.58 0.64 0.63 0.59 0.56 0.56 0.58 0.54 0.48 0.46 0.44", "LAK, whole hole": "0.00 0.00 0.00 0.00 0.00 0.01 0.04 0.11 0.25 0.57 0.90 0.95 0.92 0.94 0.83 0.72 0.68 0.70 0.81 0.82 0.67 0.52 0.45 0.47 0.48 0.47 0.42 0.38 0.41 0.45 0.48 0.51 0.54 0.50 0.46 0.44 0.43 0.44 0.41 0.37 0.36"}, "peaks_in_eV_(and_Mb)": {"r²SCAN, whole hole": "534.4 (1.01), 537.4 (0.87), 540.1 (0.50), 543.9 (0.56)", "r²SCAN, half a hole": "534.3 (1.07), 537.5 (1.07), 543.6 (0.64), 546.0 (0.58)", "LAK, whole hole": "533.3 (0.96), 537.2 (0.84), 540.1 (0.49), 543.9 (0.54)"}, "edge_eV": {"r²SCAN, whole hole": 532.16, "r²SCAN, half a hole": 532.0, "LAK, whole hole": 532.0}, "mean_energy_eV": {"r²SCAN, whole hole": 538.9, "r²SCAN, half a hole": 539.12, "LAK, whole hole": 538.8}}, "change_from_the_perfect_film_eV": {"edge": {"r²SCAN, whole hole": 0.08, "r²SCAN, half a hole": 0.08, "LAK, whole hole": 0.02}, "mean energy": {"r²SCAN, whole hole": 0.31, "r²SCAN, half a hole": 0.29, "LAK, whole hole": 0.28}}, "run_times": ["r²SCAN ground state, with core levels and field gradients, in VASP, 2 runs (149 to 150 atoms): 416 to 449 s each on 16 vCPUs (AMD EPYC).", "r²SCAN single point with a core hole, and its absorption at that density, in VASP, 2 runs (149 to 150 atoms): 1,422 to 1,708 s each on 16 vCPUs (AMD EPYC, Intel Xeon).", "r²SCAN single point with half a core hole, and its absorption at that density, in VASP, 2 runs (149 to 150 atoms): 1,031 to 1,509 s each on 16 vCPUs (AMD EPYC, Intel Xeon).", "LAK single point with a core hole, and its absorption at that density, in VASP, 2 runs (149 to 150 atoms): 1,195 to 1,322 s each on 16 vCPUs (AMD EPYC).", "LAK ground state, with core levels and field gradients, in VASP, 2 runs (149 to 150 atoms): 481 to 485 s each on 16 vCPUs (AMD EPYC, Intel Xeon)."]}